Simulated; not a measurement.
{"formula": "Na6FeS4", "space_group": "P6_3mc", "property": "lattice thermal conductivity", "of": {"temperature_K": 300}, "method": {"name": "harmonic phonons by finite displacements in r²SCAN", "program": "The DFT code for the forces and phonopy 4.13 for the interpolation, with our own scripts for the force constants and sums"}, "notes": ["The modes are counted in a larger cell than the crystal's primitive one, and each wave holds several of the crystal's own. So Γ, the zone's boundary and a wave that doubles the cell are here the larger cell's, and no frequency counts as the crystal's value at one of those.", "Wavevectors q are in the reciprocal axes of the conventional cell.", "The remaining notes are on the crystal's structure and ground state.", "r²SCAN can choose the wrong magnetic order, or give one to a crystal that really has none."], "caution": "Some of these results are doubtful; see the notes after them.", "structure": {"cell": {"a": 8.895, "c": 6.883}, "sites": [["Na", "6c", 0.1472, 0.8528, 0], ["Na", "6c", 0.4688, 0.5312, 0.3291], ["Fe", "2b", "1/3", "2/3", 0.7098], ["S", "2b", "1/3", "2/3", 0.0548], ["S", "6c", 0.188, 0.812, 0.6052]], "relaxed_in": "r²SCAN", "starting_structure": "a calculated one from the Materials Project"}, "values": {"conductivity_W_per_m_K": null}, "ground_state": {"method": "r²SCAN", "program": "dft", "energy_above_hull_meV_per_atom": 25, "magnetic_order": "ferrimagnetic"}, "notes_on_the_results": {"notes": ["No conductivity was calculated, since the Boltzmann equation needs every phonon to be real.", "Harmonic force constants are symmetric, but those from this crystal's frozen waves depart from that by up to 2.4 eV/Å², where under 0.01 is usual. So the waves' forces are unsound, perhaps because the electrons didn't keep one state as the atoms moved, and they don't show whether the crystal would distort. None of the spectrum's numbers counts as a value.", "There are imaginary modes at 6 of the 6 wavevectors that were calculated. The lowest calculated mode is 359i cm⁻¹ at q = (1/2, 0, 0). It has 48% of its kinetic energy on Na and 45% on S. Na moves furthest.", "In a magnet with a gap, an imaginary mode of over half the spectrum's highest frequency may mean that the electrons' calculated state is itself unstable, or nearly so, to another order of charges or orbitals. Its size may then be far off, and it needn't show that the real crystal distorts.", "The remaining notes are on the crystal's structure and ground state.", "Its opposed Fe moments are equal, as in an antiferromagnet, and it counts as ferrimagnetic only because the cell that was calculated lacks the symmetry that relates their sites in the structure that is given.", "A distortion to a lower symmetry strains the crystal by up to 0.5% and shifts atoms by up to 0.07 Å, which is averaged out in the structure that is given.", "Without a U, the gap in r²SCAN of a compound with moments on an open d shell can be several times too narrow."], "on_the_method": {"known_error": "This calculation's forces are unsound, so the errors that the method had in our tests don't apply to it."}}, "run_times": {"this_property": ["r²SCAN single point, 650 runs (spin-polarised): from 3.3 min (44 atoms, 64 k-points) to 18 min (88 atoms, 32 k-points) on 16 vCPUs, summing to 94 h.", "PBEsol+U single point, 3 runs (spin-polarised): from 26 s (22 atoms, 96 k-points) to 41 s (44 atoms, 16 k-points) on 16 vCPUs (AMD EPYC), summing to 99 s.", "PBEsol+U search for the lowest filling of the orbitals (44 atoms, 4 k-points, spin-polarised, light settings): 4.1 min on 16 vCPUs (AMD EPYC).", "PBEsol+U relaxation, 2 runs (44 atoms, spin-polarised): 80 s (45 k-points, 2 steps) and 1.7 min (16 k-points, 7 steps) on 16 vCPUs (AMD EPYC).", "PBEsol+U single point with band energies, 2 runs (22 atoms, 96 k-points, spin-polarised): 34 s (bands at 13 k-points) and 50 s (bands at 65 k-points) on 16 vCPUs (AMD EPYC).", "PBEsol+U DFPT permittivity and Born charges with their ground state (22 atoms, 32 k-points, 64-point k-mesh for the field's response in a reduced basis, spin-polarised): 6.5 min on 16 vCPUs (AMD EPYC).", "phonopy, phonon spectrum and thermal properties from given force constants (44 atoms): 36 s on 4 vCPUs (Intel Xeon).", "phonopy, phonon density of states from given force constants (44 atoms): 11 s on 4 vCPUs (Intel Xeon).", "Together these used 1505 vCPU-hours."]}}